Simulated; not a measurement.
{"formula": "Zr4AuAlN2", "space_group": "P-6m2", "property": "plasma frequency and Fermi velocity", "method": {"name": "r²SCAN", "program": "The DFT code and BoltzTraP2 26.3.1", "known_error": "In our tests on 28 metals, its plasma frequencies missed the measured ones by 13% in the median and were mostly too high, most of all in the magnets Fe and FeSn, at 1.7 and 2.6 times the measured."}, "notes": ["BoltzTraP2 interpolated the bands from 924 irreducible k-points. The sums over the Fermi surface are at 300 K, without spin–orbit coupling. The plasma frequency is Drude's, unscreened. All electrons are taken to have one mean free path λ, which isn't calculated. Correlations that make electrons heavier are left out."], "structure": {"cell": {"a": 3.277, "c": 14.159}, "sites": [["Zr", "2g", 0, 0, 0.337], ["Zr", "2h", "1/3", "2/3", 0.159], ["Au", "1a", 0, 0, 0], ["Al", "1d", "1/3", "2/3", 0.5], ["N", "2i", "2/3", "1/3", 0.2464]], "relaxed_in": "r²SCAN", "starting_structure": "a calculated one from the Open Quantum Materials Database"}, "values": {"plasma_frequency_eV": 3.41, "rms_fermi_velocity_1e5_m_per_s": 4.32, "resistivity_times_mean_free_path_1e-16_ohm_m2": 19.6, "lowest_plasma_frequency_eV": 2.13, "highest_plasma_frequency_eV": 3.9, "resistivity_times_mean_free_path_along_best_axis_1e-16_ohm_m2": 15.4, "resistivity_times_mean_free_path_along_worst_axis_1e-16_ohm_m2": 43.4}, "ground_state": {"method": "r²SCAN", "program": "dft", "energy_above_hull_meV_per_atom": 98, "magnetic_order": "none"}, "notes_on_the_results": {"notes": ["The plasma frequency is 3.90 eV in the ab plane and 2.13 along c, with a root mean square of 3.41. On their own k-mesh, these sums have 0.39 states per eV and atom at the Fermi level.", "The resistivity times λ is 15.4 × 10⁻¹⁶ Ω m² in the ab plane and 43.4 along c, with a harmonic mean of 19.6."]}, "run_times": {"this_property": ["r²SCAN single point with band energies, 2 runs (8 atoms, 432 k-points): 12 s (bands at 72 k-points) and 17 s (bands at 132 k-points) on 4 vCPUs.", "r²SCAN single point with band energies, 5 runs (8 atoms, 432 k-points): from 10 s (bands at 320 k-points) to 19 s (bands at 924 k-points) on 16 vCPUs, summing to 70 s.", "BoltzTraP2, band interpolation and Boltzmann transport, 4 runs (8 atoms, 5 bands): from 4 s (132 irreducible k-points) to 8 s (924 irreducible k-points) on 4 vCPUs (AMD EPYC), summing to 21 s.", "Together these used 22 vCPU-minutes."]}}